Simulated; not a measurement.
{"formula": "K2Sc2PaS6", "space_group": "C2/m", "property": "orbital make-up of the electronic states", "method": {"name": "r²SCAN+rVV10, with Löwdin's projections of the states", "program": "our DFT code", "known_error": "In our tests on 61 crystals, our DFT code and VASP agreed within 0.05 eV on a centre and 1 point on a share nine times in ten, but another choice of orbitals often changes a share by 10 to 60% of itself, and typically moves a centre by 0.1 eV, or by 0.3 for an early metal's d and 0.7 for a metal's p."}, "notes": ["Our DFT code projects the states on free atoms' orbitals, made orthogonal by Löwdin's method, and our own script averages over energy, so counts and shares are approximate.", "A shell's centre is the mean energy of the middle 80% of its filled states, over all its element's atoms, and its marks are the means around their 10% and 90% points. Its count includes its share of the bonds, so a formally empty shell has one too.", "Energies are from the valence-band top, and states are counted down to −12 eV, or −17 for K 3p, Sc 3d, Pa 6d and S 3p. A shell may have gaps between its marks, so its centre is a mean and needn't be a level. Weight in a distant band can pull a mark far out, and the centre too.", "In reality the 5f states of Pa are much changed by spin–orbit coupling and by correlation, which are left out, so their figures are only a rough guide.", "The shares of the highest filled and the lowest empty state are means over any states that are degenerate with them. Those within 0.3 eV can differ, since a flatter band nearby can outweigh that state.", "The rest of the states lies in shells that aren't named, such as most elements' outer s, or in no orbital, as between the atoms. Most metals' empty p shells aren't projected on, so their neighbours' counts and shares take in part of that weight.", "The d shells of Sc and Pa are wide enough to take in part of the neighbours' states, so their weight in the filled states can be too high.", "The remaining notes are on the crystal's structure and ground state.", "Few compounds of Pa have been made, so a missing competing phase is likelier than usual.", "A partly filled 5f shell has several states in r²SCAN, and a calculation can end in one that is up to 0.1 eV per atom above the lowest, with another gap and another ranking of the magnetic orders.", "r²SCAN puts the filled 5f levels of protactinium too high and the empty ones too low, so the real gap may be much wider than r²SCAN's.", "The ground state's two gaps alone don't show whether spin–orbit coupling has inverted the bands.", "With spin–orbit coupling a gap in r²SCAN+rVV10 is usually too narrow, unless the bands are inverted, so it needn't be nearer the real one than the gap without.", "r²SCAN+rVV10 can choose the wrong magnetic order, or give one to a crystal that really has none."], "caution": "The crystal's structure or ground state is in some doubt; see the notes after the results.", "structure": {"cell": {"a": 6.657, "b": 11.61, "c": 7.717, "beta": 106.7}, "sites": [["K", "4g", 0, 0.1657, 0], ["Sc", "4h", 0, 0.3334, 0.5], ["Pa", "2c", 0, 0, 0.5], ["S", "4i", 0.2815, 0, 0.3056], ["S", "8j", 0.2358, 0.1732, 0.6935]], "relaxed_in": "r²SCAN+rVV10", "starting_structure": "a calculated one from the Alexandria database"}, "values": {"filled_shells": {"K 3p": {"electrons_per_atom": 6.0, "centre_eV": -14.96, "lower_mark_eV": -15.1, "upper_mark_eV": -14.6}, "Sc 3d": {"electrons_per_atom": 1.6, "centre_eV": null, "lower_mark_eV": null, "upper_mark_eV": -3.0}, "Pa 6d": {"electrons_per_atom": 2.5, "centre_eV": null, "lower_mark_eV": null, "upper_mark_eV": -3.5}, "Pa 5f": {"electrons_per_atom": 1.8, "centre_eV": -1.44, "lower_mark_eV": -3.8, "upper_mark_eV": 0.0}, "S 3p": {"electrons_per_atom": 4.8, "centre_eV": -3.73, "lower_mark_eV": -5.0, "upper_mark_eV": -2.7}}, "shares_within_0.3_eV_of_the_valence_band_top_percent": {"Pa 5f": 92, "Sc 3d": 5, "S 3p": 1, "Pa 6d": 1, "the rest": 1}, "shares_within_0.3_eV_of_the_conduction_band_bottom_percent": {"Sc 3d": 55, "Pa 5f": 15, "Pa 6d": 13, "S 3p": 8, "the rest": 9}, "shares_of_the_highest_filled_state_percent": {"Pa 5f": 99}, "shares_of_the_lowest_empty_state_percent": {"Sc 3d": 56, "Pa 6d": 23, "S 3p": 10, "the rest": 11}, "other_spins_edge_below_the_valence_band_top_eV": 2.23, "other_spins_edge_above_the_conduction_band_bottom_eV": 0.09, "top_and_bottom_have_opposite_spins": false}, "ground_state": {"method": "r²SCAN+rVV10", "program": "our DFT code", "energy_above_hull_meV_per_atom": 19, "magnetic_order": "ferromagnetic", "kind_of_order_is_decided_in_this_method": false}, "notes_on_the_results": {"notes": ["Part of Sc 3d lies far down, among the s bands, which pull its lower mark down to −10.1 eV, and can pull its centre too, which comes out at −4.20 eV, so neither is given as a value.", "Part of Pa 6d lies far down, among the s bands, which pull its lower mark down to −13.6 eV, and can pull its centre too, which comes out at −6.04 eV, so neither is given as a value.", "The highest energy at which K 3p holds most of the states is −14.83 eV, and the next band begins 0.50 eV above that.", "The remaining notes are on the crystal's structure and ground state.", "The ground state's moments on protactinium are the spins alone, without the orbital moments that spin–orbit coupling brings. The real moments on protactinium, and their order, may be quite different, or they may vanish.", "The magnetic order is undecided, since the lowest states are too close to rank with confidence."]}, "run_times": {"this_property": ["Our DFT code, r²SCAN+rVV10 single point with density of states (11 atoms, 144 k-points, 800-point k-mesh for the density of states, spin-polarised): 92 s on 16 vCPUs (Intel Xeon)."]}}